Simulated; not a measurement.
{"formula": "LaHf2Zn9", "space_group": "R-3m", "property": "relaxed structure and formation energy", "method": {"name": "r²SCAN", "program": "dft", "known_error": "On alloys and other crystals with few anions or none in our tests, it missed measured formation enthalpies by 0.05 eV per atom and volumes by 1.5% on average. Its competing phases and elements may have used any of our builds. Put on one zero, their energies agreed within 0.13 meV per atom in nine of ten, but about one magnetic run in fifty ended in another state."}, "notes": ["A learned potential took the relaxation's first steps, and DFT finished it. No distortion of lower symmetry was looked for, except any that an order of spins or orbitals brings, so the crystal may be unstable against one.", "The values with spin–orbit coupling rest on a further run, with no atom moved and the spins started along c. All the others leave it out.", "The hull is built from a list of measured and predicted phases of these elements, in the same method. Most of those were relaxed by a learned potential and then loosely by DFT, which in a few left the potential's cell as it was.", "In our tests the cohesive energies of 22 transition metals missed by 0.4 eV per atom on average, and a compound carries its elements' errors in proportion.", "The states at the Fermi level are averaged over about 0.1 eV.", "A label such as Zn1 counts that element's sites, in the structure's order.", "The formation energy is relative to double hcp La, hcp Hf and hcp Zn.", "Our list of phases has no other structure of this formula, so none was compared.", "r²SCAN can give a metal moments that are too large, or that the real one lacks, and can choose the wrong order."], "structure": {"cell": {"a": 5.265, "c": 25.238}, "sites": [["La", "3a", 0, 0, 0], ["Hf", "6c", 0, 0, 0.1455], ["Zn", "3b", 0, 0, 0.5], ["Zn", "6c", 0, 0, 0.3356], ["Zn", "18h", 0.1628, 0.8372, 0.2468]], "relaxed_in": "r²SCAN", "before_relaxation": {"source": "a calculated one from the Alexandria database", "space_group": "R-3m", "cell": {"a": 5.327, "c": 25.386}, "sites": [["La", "3a", 0, 0, 0], ["Hf", "6c", 0, 0, 0.1455], ["Zn", "3b", 0, 0, 0.5], ["Zn", "6c", 0, 0, 0.3357], ["Zn", "18h", 0.1623, 0.8377, 0.2465]]}}, "values": {"formation_energy_eV_per_atom": -0.308, "energy_above_hull_meV_per_atom": 10, "cohesive_energy_eV_per_atom": 2.8, "band_gap_eV": 0.0, "states_at_fermi_level_per_eV_per_atom": 0.48, "unenhanced_sommerfeld_coefficient_mJ_per_K2_per_mol_of_atoms": 1.14, "density_g_per_cm3": 8.91, "volume_Å3_per_atom": 16.83, "magnetic_order": "ferromagnetic", "kind_of_order_is_decided_in_this_method": true, "net_moment_μB_per_formula_unit": 1.86, "formation_energy_with_spin_orbit_eV_per_atom": -0.308, "band_gap_with_spin_orbit_eV": 0.0, "states_at_fermi_level_with_spin_orbit_per_eV_per_atom": 0.49, "dimensions_of_bonding": 3, "is_polar": false, "nearest_neighbours_Å": {"Zn–Zn": 2.55, "Hf–Zn": 2.96, "La–Zn": 3.04}, "neighbours": {"La": "18 Zn (6 at 3.04 and 12 at 3.42 Å) and 2 Hf at 3.67 Å", "Hf": "12 Zn (3 at 2.96, 6 at 3.02 and 3 at 3.09 Å), 3 Hf at 3.22 Å and 1 La at 3.67 Å", "Zn1": "6 Zn at 2.55 Å and 6 Hf at 3.09 Å [icosahedron]", "Zn2": "9 Zn (3 at 2.64, 3 at 2.69 and 3 at 3.04 Å) and 3 La at 3.04 Å", "Zn3": "7 Zn at 2.55 to 2.69 Å, 3 Hf (1 at 2.96 and 2 at 3.02 Å) and 2 La at 3.42 Å [icosahedron]"}, "lowest_mixture_of_other_formulas": [{"formula": "HfZn2", "space_group": "Fd-3m", "share_of_atoms": 0.5, "formation_energy_eV_per_atom": -0.288, "structure_is_from": "the Materials Project"}, {"formula": "LaZn4", "space_group": "Cmcm", "share_of_atoms": 0.292, "formation_energy_eV_per_atom": -0.372, "structure_is_from": "the Materials Project"}, {"formula": "La3Zn22", "space_group": "I4_1/amd", "share_of_atoms": 0.208, "formation_energy_eV_per_atom": -0.314, "structure_is_from": "the Materials Project"}], "energy_above_that_mixture_meV_per_atom": 10}, "run_times": {"relaxation_and_ground_state": ["The learned potential PET-MAD, first guess at the structure, which DFT may not use (12 atoms): 8 s on 4 vCPUs (AMD EPYC).", "r²SCAN single point, 3 runs (12 atoms): from 12 s (256 k-points, light settings) to 23 s (256 k-points, spin-polarised, light settings) on 4 vCPUs (AMD EPYC), summing to 51 s.", "r²SCAN single point, 11 runs (spin-polarised): from 14 s (24 atoms, 128 k-points, light settings) to 2.8 min (48 atoms, 256 k-points) on 16 vCPUs (AMD EPYC), summing to 7.2 min.", "r²SCAN relaxation, 4 runs (spin-polarised): from 17 s (12 atoms, 196 k-points, 5 steps) to 76 s (48 atoms, 54 k-points, 4 steps) on 16 vCPUs (AMD EPYC), summing to 2.8 min.", "r²SCAN single point (12 atoms, 256 k-points, spin-polarised, light settings): 2.4 min on 4 vCPUs (AMD EPYC).", "r²SCAN single point with band energies (12 atoms, 1,024 k-points, bands at 150 k-points, spin-polarised): 42 s on 16 vCPUs (AMD EPYC).", "r²SCAN single point with density of states (12 atoms, 108 k-points, 864-point k-mesh for the density of states, spin-polarised): 9 s on 16 vCPUs (AMD EPYC).", "r²SCAN+SOC single point with density of states (12 atoms, 108 k-points, 864-point k-mesh for the density of states): 42 s on 16 vCPUs (AMD EPYC).", "Together these used 3.3 vCPU-hours."]}}